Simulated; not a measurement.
{"material": "amorphous SiO₂/largely crystalline HfO₂ with an oxide layer of 75% B and 25% P", "family": "dipole layers between amorphous silica and largely crystalline hafnia", "design": {"dopant": "P", "codopant": "B", "share": 75}, "added_cations_1e14_per_cm2": {"B": 5.44, "P": 1.81}, "method": "Learned potentials made this structure. NEP89 quenched the two films, and PET-MAD relaxed them, and then, with every mass set to 25 u, melted the middle of the stack at 5000 K, held it at 3200 K for 4.5 ps, cooled it to 1400 K in 9 ps and then to 100 K, and relaxed it. r²SCAN at 500 eV (PAW, Γ point, dipole correction) then relaxed it for up to 12 steps, towards 0.12 eV/Å. Atoms tagged 0 stayed where the potentials put them, and those tagged 2 moved as one body. The undoped stacks' and crystalline oxides' values were calculated beforehand in the DFT code, with the same PAW files. A threshold shift is the vacuum step of a blank, which is the same stack with a layer of HfO₂, less this stack's. In trials with P alone, no chain of bonds joined the silica to the hafnia in 3 of 16 cells. The shift of such a cell is that of two separate faces with the oxide between them, and not of a bonded gate stack.", "check_against_measurements": "This method missed its check: for six elements, differences between mean shifts were 0.32 V off, where 0.25 was allowed and predicting no change gives 0.44. That supports a large change's direction, and not its size. The other quantities are unchecked. No measured shift was compared for B. No measured shift was compared for P.", "limits": "There is no silicon channel, gate metal or fixed charge, and the layer was put at the interface by hand. The potentials have no explicit long-range electrostatics. PET-MAD's energies favour large dipoles more than r²SCAN's do, so it probably exaggerates differences between layers. The slab's free faces can set its gap. The melt's height is fixed by an assumed volume for each oxide, which the added thickness mostly repeats.", "note": "This is one small glass. Its step scatters from glass to glass by 0.6 to 1.2 V, depending on the layer, so only the mean of many is a prediction. A state's shares are as the DFT code divides it among the atoms, and another division would give other shares.", "zero_of_the_shifts": "The blank only adds HfO₂ to HfO₂, which should shift nothing, yet its vacuum step lies 0.26 ± 0.05 V from that of the stack with no layer, for an unknown cause. So the zero of these shifts is unsure by about that much, and those from the blank were mostly more negative than the measured ones.", "threshold_shift_of_all_cells_V": {"mean": -0.31, "standard_error": 0.099, "cells": 124, "mean_from_the_stack_with_no_layer": -0.061}, "r2SCAN": {"vacuum_step_hafnia_less_silica_eV": -1.018, "slab_gap_eV": 4.194, "highest_filled_state_shares": {"O": 0.95, "Si": 0.02, "Hf": 0.01, "P": 0.0, "B": 0.02}, "lowest_empty_state_shares": {"O": 0.39, "Si": 0.0, "Hf": 0.61, "P": 0.0, "B": 0.0}, "threshold_shift_V": -0.351, "largest_force_left_eV_per_angstrom": 0.185, "dopants": {"B": {"effective_coordination_number": 3.13, "oxygen_bond_angstrom": 1.387, "share_of_its_oxygens_on_Si": 0.33, "share_of_its_oxygens_on_Hf": 0.56}, "P": {"effective_coordination_number": 3.95, "oxygen_bond_angstrom": 1.545, "share_of_its_oxygens_on_Si": 0.0, "share_of_its_oxygens_on_Hf": 0.75}}, "Si_O_Si_bridges": 43, "oxygens_on_one_Si": 10, "O_O_bonds": 0}, "structure_from_the_learned_potentials": {"cell_angstrom": [10.5, 10.5, 29.0], "elements": "O O Si O O O O Si Si O O Si O O O Si O O Si Si Si O O Si O O O Si O O Si Si O O O O O Si Si O O O Si Si O O Si O O Si O O O O O O O O O Si O Si Si O O O O Si Si O O Si Hf O O O Hf Hf O O O Hf O Hf O Hf Hf O O Hf Hf O O O O Hf O O O O Hf Hf O Hf Hf O O O O O O O O O Hf Hf Hf Hf O O O O O Hf O O Hf O O O O Hf O O O Hf Hf O O O Hf O O O P O O B B O P O O O B O O B O B O O B O O O", "tags": "1000101110101100011011011111001100111011010100010001010111100101000010001122121211112122222221222112121221121122111212221221111111121222112212211111111111111111111111", "positions_angstrom": [[8.496, 1.474, 13.046], [0.514, 7.755, 8.053], [7.578, 5.099, 6.092], [5.448, 2.96, 7.446], [10.252, 0.015, 11.157], [6.96, 9.418, 5.875], [9.54, 8.102, 10.879], [9.0, 2.871, 12.308], [2.542, 0.623, 9.37], [1.35, 4.02, 5.507], [2.06, 6.66, 16.898], [0.034, 3.964, 6.492], [1.21, 1.537, 9.468], [4.014, 9.292, 12.702], [3.249, 5.728, 5.738], [6.077, 6.374, 8.346], [7.47, 6.648, 5.518], [9.946, 5.911, 9.874], [10.228, 1.231, 10.063], [3.808, 7.034, 6.502], [4.874, 2.784, 11.309], [9.599, 2.491, 10.83], [5.039, 7.69, 5.673], [7.159, 0.982, 13.835], [1.006, 6.216, 11.924], [7.803, 10.245, 10.511], [6.03, 1.819, 10.574], [5.462, 6.622, 11.378], [6.71, 7.757, 7.779], [0.316, 5.029, 7.683], [6.468, 0.414, 9.842], [2.598, 9.84, 12.126], [4.504, 6.445, 7.876], [2.979, 3.756, 7.579], [7.802, 3.894, 12.032], [2.874, 0.217, 10.847], [10.134, 3.586, 13.222], [4.164, 3.02, 8.403], [9.984, 6.62, 11.35], [6.082, 8.099, 11.87], [4.05, 3.232, 5.255], [1.98, 6.435, 9.571], [5.555, 2.891, 5.84], [8.969, 9.532, 11.406], [9.461, 0.794, 8.686], [3.743, 1.508, 8.811], [9.966, 0.881, 7.156], [5.289, 9.911, 10.361], [0.534, 10.145, 6.844], [2.902, 4.169, 5.988], [2.411, 9.718, 8.583], [6.05, 6.264, 9.933], [6.595, 4.036, 5.328], [5.461, 3.889, 12.29], [0.008, 2.388, 6.88], [6.158, 0.181, 12.822], [6.484, 5.918, 12.425], [3.838, 6.58, 11.465], [1.929, 8.464, 11.562], [0.559, 6.25, 8.694], [9.084, 4.483, 5.926], [5.39, 9.587, 11.946], [1.488, 8.949, 7.497], [4.317, 3.597, 9.948], [8.576, 0.774, 6.346], [6.12, 1.372, 5.664], [6.996, 5.216, 7.627], [7.029, 0.372, 6.601], [2.266, 6.922, 11.112], [2.605, 8.134, 6.612], [6.599, 0.377, 8.225], [6.583, 7.89, 6.154], [6.716, 2.2, 17.918], [5.161, 8.695, 19.412], [6.58, 5.519, 23.737], [1.661, 0.271, 21.931], [5.886, 10.042, 16.476], [2.772, 9.018, 22.213], [3.469, 6.944, 14.867], [9.438, 3.77, 21.732], [2.841, 9.28, 20.126], [4.687, 4.138, 19.518], [9.434, 4.92, 15.877], [9.9, 7.694, 19.69], [4.138, 2.021, 23.701], [10.346, 5.252, 14.254], [0.186, 0.268, 23.318], [4.191, 0.272, 21.737], [9.387, 2.021, 23.692], [2.775, 2.021, 22.222], [8.022, 5.518, 22.209], [9.385, 5.524, 23.688], [6.582, 9.014, 23.738], [6.452, 2.333, 14.358], [1.329, 2.019, 23.745], [5.437, 0.266, 23.322], [4.189, 3.768, 21.738], [8.328, 6.16, 19.483], [6.254, 0.197, 18.341], [6.908, 3.767, 21.93], [3.606, 7.316, 19.689], [5.436, 7.266, 23.315], [1.562, 7.156, 19.096], [5.436, 3.767, 23.323], [8.024, 2.018, 22.215], [3.776, 3.59, 17.842], [5.164, 1.525, 16.568], [1.659, 3.769, 21.932], [5.262, 6.152, 19.175], [10.491, 1.817, 19.885], [9.436, 7.268, 21.726], [6.908, 0.268, 21.928], [8.116, 8.691, 20.02], [3.124, 5.392, 20.163], [1.463, 0.421, 19.416], [0.184, 3.769, 23.321], [7.488, 7.468, 13.517], [2.772, 5.521, 22.215], [1.328, 5.522, 23.739], [9.44, 0.273, 21.73], [8.321, 7.512, 15.295], [4.186, 7.266, 21.731], [6.581, 2.015, 23.741], [4.533, 0.288, 19.625], [5.432, 2.157, 19.604], [0.891, 1.761, 17.68], [3.239, 2.04, 16.743], [10.144, 3.908, 18.444], [7.213, 6.391, 17.119], [6.809, 4.029, 18.738], [4.343, 8.825, 16.091], [0.183, 7.268, 23.313], [0.167, 9.438, 19.293], [1.655, 7.269, 21.921], [4.138, 9.017, 23.688], [8.022, 9.018, 22.207], [8.476, 4.887, 17.656], [6.956, 4.587, 14.195], [6.906, 7.268, 21.92], [1.33, 9.016, 23.738], [6.807, 7.522, 18.985], [9.388, 9.02, 23.683], [4.137, 5.522, 23.693], [2.902, 1.685, 20.175], [10.182, 2.385, 18.498], [7.227, 8.609, 17.18], [3.069, 2.034, 14.736], [6.69, 4.451, 12.732], [3.028, 1.569, 13.442], [10.206, 6.763, 17.808], [2.062, 6.475, 15.331], [7.25, 0.046, 15.158], [3.168, 0.422, 18.021], [5.725, 7.724, 14.545], [6.891, 3.484, 14.977], [3.774, 2.065, 12.348], [7.221, 3.486, 16.32], [7.621, 7.504, 16.426], [8.392, 9.128, 12.863], [1.068, 6.814, 17.88], [8.77, 1.907, 18.036], [9.155, 6.308, 12.746], [4.53, 7.855, 15.155], [1.836, 4.999, 14.976], [2.175, 0.448, 13.242], [0.879, 7.176, 14.7]]}, "structure_after_r2SCAN": {"cell_angstrom": [10.5, 10.5, 29.0], "elements": "O O Si O O O O Si Si O O Si O O O Si O O Si Si Si O O Si O O O Si O O Si Si O O O O O Si Si O O O Si Si O O Si O O Si O O O O O O O O O Si O Si Si O O O O Si Si O O Si Hf O O O Hf Hf O O O Hf O Hf O Hf Hf O O Hf Hf O O O O Hf O O O O Hf Hf O Hf Hf O O O O O O O O O Hf Hf Hf Hf O O O O O Hf O O Hf O O O O Hf O O O Hf Hf O O O Hf O O O P O O B B O P O O O B O O B O B O O B O O O", "tags": "1000101110101100011011011111001100111011010100010001010111100101000010001122121211112122222221222112121221121122111212221221111111121222112212211111111111111111111111", "positions_angstrom": [[8.658, 1.433, 12.934], [0.514, 7.755, 8.053], [7.578, 5.099, 6.092], [5.448, 2.96, 7.446], [10.332, 0.013, 11.098], [6.96, 9.418, 5.875], [9.69, 8.079, 10.772], [9.082, 2.877, 12.234], [2.565, 0.609, 9.374], [1.35, 4.02, 5.507], [2.566, 6.168, 16.62], [0.034, 3.964, 6.492], [1.252, 1.543, 9.443], [4.115, 9.25, 12.685], [3.249, 5.728, 5.738], [6.077, 6.374, 8.346], [7.47, 6.648, 5.518], [9.956, 5.85, 9.836], [10.275, 1.241, 10.026], [3.808, 7.034, 6.502], [4.956, 2.747, 11.276], [9.654, 2.519, 10.747], [5.039, 7.69, 5.673], [7.37, 0.857, 13.741], [1.068, 6.172, 11.874], [7.874, 10.172, 10.457], [6.118, 1.782, 10.564], [5.515, 6.549, 11.376], [6.71, 7.757, 7.779], [0.316, 5.029, 7.683], [6.532, 0.377, 9.835], [2.688, 9.788, 12.118], [4.504, 6.445, 7.876], [2.979, 3.756, 7.579], [7.832, 3.841, 11.976], [2.923, 0.151, 10.825], [10.209, 3.638, 13.097], [4.164, 3.02, 8.403], [10.067, 6.585, 11.273], [6.165, 8.025, 11.829], [4.05, 3.232, 5.255], [1.998, 6.435, 9.542], [5.555, 2.891, 5.84], [9.086, 9.491, 11.308], [9.461, 0.794, 8.686], [3.743, 1.508, 8.811], [9.966, 0.881, 7.156], [5.357, 9.868, 10.346], [0.534, 10.145, 6.844], [2.902, 4.169, 5.988], [2.411, 9.718, 8.583], [6.096, 6.21, 9.927], [6.595, 4.036, 5.328], [5.501, 3.858, 12.273], [0.008, 2.388, 6.88], [6.322, 0.048, 12.787], [6.53, 5.865, 12.452], [3.894, 6.526, 11.429], [2.011, 8.411, 11.58], [0.559, 6.25, 8.694], [9.084, 4.483, 5.926], [5.486, 9.516, 11.917], [1.488, 8.949, 7.497], [4.384, 3.581, 9.936], [8.576, 0.774, 6.346], [6.12, 1.372, 5.664], [6.996, 5.216, 7.627], [7.029, 0.372, 6.601], [2.329, 6.885, 11.084], [2.605, 8.134, 6.612], [6.599, 0.377, 8.225], [6.583, 7.89, 6.154], [7.188, 1.77, 17.644], [5.782, 8.284, 19.169], [7.227, 5.114, 23.486], [2.308, -0.134, 21.68], [6.329, 9.569, 16.272], [3.419, 8.613, 21.962], [3.844, 6.774, 14.608], [10.085, 3.364, 21.482], [3.46, 8.869, 19.891], [5.286, 3.72, 19.315], [9.914, 4.513, 15.811], [10.531, 7.276, 19.458], [4.785, 1.616, 23.451], [10.486, 5.255, 14.184], [0.832, -0.138, 23.068], [4.838, -0.134, 21.486], [10.033, 1.615, 23.442], [3.422, 1.615, 21.971], [8.669, 5.113, 21.959], [10.032, 5.118, 23.438], [7.228, 8.609, 23.487], [6.58, 2.17, 14.215], [1.976, 1.614, 23.494], [6.083, -0.14, 23.071], [4.835, 3.363, 21.487], [8.921, 5.669, 19.373], [6.883, -0.23, 18.068], [7.554, 3.361, 21.68], [4.211, 6.904, 19.424], [6.082, 6.86, 23.065], [2.179, 6.735, 18.831], [6.083, 3.362, 23.072], [8.671, 1.612, 21.964], [4.358, 3.222, 17.642], [5.573, 1.035, 16.402], [2.305, 3.364, 21.681], [5.866, 5.74, 18.959], [11.003, 1.41, 19.594], [10.082, 6.862, 21.475], [7.555, -0.138, 21.677], [8.75, 8.267, 19.753], [3.731, 4.999, 19.925], [2.034, 0.022, 19.232], [0.83, 3.363, 23.07], [7.67, 7.393, 13.388], [3.419, 5.115, 21.965], [1.974, 5.116, 23.488], [10.086, -0.133, 21.48], [8.752, 6.953, 15.028], [4.833, 6.861, 21.481], [7.228, 1.61, 23.491], [5.104, -0.159, 19.375], [5.978, 1.696, 19.338], [1.508, 1.495, 17.438], [3.684, 1.687, 16.637], [10.914, 3.662, 18.347], [7.885, 5.92, 17.025], [7.328, 3.567, 18.594], [4.584, 8.438, 16.228], [0.83, 6.863, 23.062], [0.788, 9.019, 19.118], [2.302, 6.864, 21.67], [4.785, 8.611, 23.437], [8.669, 8.612, 21.957], [9.044, 4.341, 17.605], [7.042, 4.445, 14.172], [7.553, 6.863, 21.669], [1.977, 8.61, 23.487], [7.418, 7.079, 18.798], [10.034, 8.614, 23.432], [4.783, 5.116, 23.442], [3.482, 1.302, 19.945], [10.839, 2.144, 18.271], [7.704, 8.127, 16.895], [3.398, 1.877, 14.674], [6.746, 4.374, 12.723], [3.204, 1.473, 13.389], [10.774, 6.453, 17.568], [2.415, 6.273, 15.054], [7.624, -0.107, 15.021], [3.656, -0.003, 17.854], [6.053, 7.824, 14.592], [7.067, 3.28, 14.868], [3.88, 1.969, 12.264], [7.56, 3.149, 16.137], [8.16, 6.993, 16.24], [8.558, 9.047, 12.772], [1.634, 6.42, 17.63], [9.378, 1.924, 17.716], [9.208, 6.232, 12.597], [4.79, 7.665, 15.153], [2.094, 4.899, 14.477], [2.276, 0.401, 13.225], [1.234, 7.134, 14.668]]}, "run_times": ["melt and quench of 2 cells with the learned potential PET-MAD, 64 runs (166 atoms): 1,981 to 5,864 s each on 4 vCPUs (AMD EPYC, Intel Xeon).", "r²SCAN relaxation, 127 runs (166 atoms): 99 to 917 s each on 16 vCPUs (AMD EPYC, Intel Xeon).", "HSE06 single point, 4 runs (166 atoms): 399 to 1,049 s each on 16 vCPUs (AMD EPYC, Intel Xeon)."]}